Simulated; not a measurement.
{"formula": "AlAs", "crystal": "AlAs", "space_group": "F-43m", "property": "how much a point defect lowers the lattice thermal conductivity", "of": {"defect": "Mg on Al's site", "site": "4a (0, 0, 0)", "charge": -1, "unpaired_electrons": 0, "guest's_distance_from_that_site_in_r²SCAN_Å": 0.0, "masses_amu": {"Mg": 24.3, "Al": 27.0}, "1e20_per_cm3_as_percent_of_the_atoms": 0.23}, "series": ["Defects on Al's site in AlAs, at a charge of −1, as scatterers of heat", "Mg on Al's site in AlAs, at each charge, as a scatterer of heat", "Mg on Al's site in different crystals, at a charge of −1, as a scatterer of heat"], "method": {"programs": "VASP 6.6.1 for the forces, phono3py 4.13 for three-phonon scattering and the Boltzmann equation, FourPhonon 1.3 for four-phonon scattering, and our own scripts for the sum over the three lowest branches, isotope scattering (by Tamura's formula), relaxations, force constants and T-matrix", "steps": ["The defect's spin and starting structure were taken from a separate search of ours in VASP, among several structures. By that search's energies in r²SCAN, set against HSE06's band edges, this is its stable charge for Fermi levels from 0.3 to 2.09 eV above the valence-band top, in a gap of 2.09 eV.", "It was relaxed in r²SCAN in supercells of 64 and 216 sites, and from r²SCAN's structure in HSE06 and in PBEsol in 64, each at that method's own lattice constants, in a uniform background charge. Since one k-point can distort a defect in the small supercell, r²SCAN relaxed it there with 4 symmetric ones, and the force that one alone then leaves was taken out of the other two methods' relaxations. Its distances and stretching constants are given for the large supercell in r²SCAN, and for the small one in the other two.", "In each of those, force constants were calculated for the guest and its first neighbours, and for any far-moved or spin-bearing atoms and their neighbours, by moves of ±0.02 Å, with symmetry used for equivalent atoms. In r²SCAN's small supercell that was done for the nearest 17 atoms, out to about the second neighbours, and every method takes the outer ones' part from there. HSE06 and PBEsol take the change from the small supercell to the large one from r²SCAN. Further out, to about 11 Å, the change in the force constants comes from the defect's strain and the pure crystal's third-order constants.", "Each phonon's rate of scattering is the T-matrix's, which holds to all orders for one defect in an endless crystal (after Mingo and others, 2010). It's averaged over the defect's orientations, multiplied by the concentration, and added to the phonon's other rates. A rate that is given for a frequency is a weighted mean over the phonons within about 12% of it, each scaled to it as the fourth power (or within about 20% and as the square, for the pure crystal's). So near a sharp resonance it can be far from the rate at that very frequency. Mass and bonds interfere, so their separate parts don't add up to the whole. A resonance here is a frequency at which one scattering channel's phase shift rises through an odd multiple of π/2, where that channel scatters as strongly as it can. It may be sharp or very broad, and is counted only if the shift goes on by at least 0.1π before it falls back. The shifts are found with the crystal's spectrum smoothed over about 0.2% of its highest frequency, so a resonance that needs a sharper feature of that spectrum, such as a flat band's edge, isn't counted. In 200 tests on coarser grids of frequencies and wavevectors, 96% gave the same result within 3%. In the others the lowest resonance moved by up to 60%, or was found on only one grid.", "The pure crystal was relaxed in each method, at 0 K and with no thermal expansion. HSE06's was relaxed in r²SCAN with the hybrid's change in the forces and stress added, as found in a supercell of 64 atoms.", "Its harmonic force constants come from moving each atom by ±0.02 Å, in r²SCAN in a supercell of 216 atoms. HSE06's and PBEsol's are those, plus the method's own difference from r²SCAN in 64 atoms. Each supercell has one k-point, away from Γ, and a cutoff of 420 eV. The dipoles' long-range part has VASP's Born charges in PBEsol, and the electronic permittivity in r²SCAN from our DFT code. It's multiplied by 0.99 in HSE06 and 0.89 in PBEsol, as fitted to their distant force constants.", "Its third- and fourth-order constants were fitted to the forces in small, randomly shaken supercells, in r²SCAN and in PBEsol. HSE06 has no fit of its own. It takes r²SCAN's, with the third order multiplied by 1.01, the ratio of the two methods' cubic forces in one shaken supercell.", "The conductivity is the lattice's alone, with three-phonon, four-phonon and natural isotope scattering, and is a mean over directions unless one is named. Relaxation times were summed over a mesh of 29,791 wavevectors, except in the three lowest branches, which our own script summed over 6,000 distinct ones that crowd towards Γ. There the three- and four-phonon rates are interpolated, with the three-phonon ones near Γ calculated on meshes two and four times as fine. For longer waves than were calculated, both are taken to fall as the square of the frequency. What the full solution of the Boltzmann equation adds to the relaxation times' result was taken from a mesh of 9,261 wavevectors, and the tunnelling between branches was added."], "known_error": "This method missed our pass mark against measurements at 300 K. For 11 impurities that give few free carriers, r²SCAN's added thermal resistivity is typically off by a factor of 1.6, either way, where the mark was 1.5. The worst three are off by 2.5 to 3, and the conductivity itself typically by 22%. Of 21 pairs of their samples that differ clearly, 15 are in the right order. A twelfth impurity gave no result. It's much worse for dopants that give free carriers. For five in Si, 3C-SiC and GaN, the measured added resistivity is typically four times r²SCAN's, and can be far more, probably because the carriers' own scattering is left out. So these values aren't those of a crystal with that many free carriers. The change in the force constants is cut off beyond the nearest atoms, in every method alike. Against r²SCAN's own forces for a frozen sound wave, on ten dopants, that put the bonds' part of the scattering off by about 10% in the middle of the acoustic band, and by a typical factor of 1.5 (2.7 at worst) at the lowest frequencies tested, either way. Against published calculations of 12 defects, r²SCAN's added resistivity is within 40% for nine. For three shallow dopants it's about two to four times smaller than theirs, which we haven't explained."}, "results": {"r²SCAN": {"mean_conductivity_at_300_K_without_free_carriers_W_per_m_K": {"pure": 99.9, "1e17 per cm³": 99.8, "1e18 per cm³": 98.6, "1e19 per cm³": 88.8, "1e20 per cm³": 54.9, "1e21 per cm³": 23.1}, "defects_per_cm3_that_lower_it_by": {"a tenth": 8.7e+18, "half": 1.3e+20}, "with_1e20_defects_per_cm3": {"fall_at_300_K_percent": 45, "added_thermal_resistivity_at_300_K_m_K_per_kW": 8.2, "conductivity_at_300_K_with_part_of_the_scattering_W_per_m_K": {"the change of mass alone": 99.3, "the change of the bonds alone": 54.2}, "other_conductivities_W_per_m_K": {"at 200 K": {"pure": 173, "with_defects": 79.2}, "at 400 K": {"pure": 68.4, "with_defects": 42.5}, "at 600 K": {"pure": 39.9, "with_defects": 29.0}, "with boundaries that limit free paths to 20 nm, at 300 K": {"pure": 9.52, "with_defects": 7.74}, "with boundaries that limit free paths to 100 nm, at 300 K": {"pure": 27.6, "with_defects": 18.1}, "with boundaries that limit free paths to 1000 nm, at 300 K": {"pure": 68.7, "with_defects": 36.9}}, "below_which_half_of_the_heat_is_carried_by_relaxation_times_at_300_K": {"frequency_THz": {"pure": 2.5}, "free_path_nm": {"pure": 350}}, "mean_scattering_rates_of_phonons_at_300_K_per_ns": {"0.5 THz": {"by_the_defects": 0.0082, "by_their_mass_alone": 2e-05, "by_their_bonds_alone": 0.0082, "in_the_pure_crystal": 1.0}, "1 THz": {"by_the_defects": 0.14, "by_their_mass_alone": 0.00035, "by_their_bonds_alone": 0.15, "in_the_pure_crystal": 3.3}, "1.5 THz": {"by_the_defects": 1.0, "by_their_mass_alone": 0.0021, "by_their_bonds_alone": 1.0, "in_the_pure_crystal": 4.8}, "2 THz": {"by_the_defects": 8.0, "by_their_mass_alone": 0.0095, "by_their_bonds_alone": 8.8, "in_the_pure_crystal": 7.1}, "3 THz": {"by_the_defects": 55, "by_their_mass_alone": 0.1, "by_their_bonds_alone": 57, "in_the_pure_crystal": 18}, "4 THz": {"by_the_defects": 30, "by_their_mass_alone": 0.1, "by_their_bonds_alone": 31, "in_the_pure_crystal": 54}}}, "lowest_resonance": "none up to 4.5 THz, below which over 90% of the pure crystal's heat is carried", "the_guest's_neighbours": [{"to": "4 As", "distance_Å": 2.55, "stretching_constant_eV_per_Å2": 4.7}], "Al's_neighbours_in_the_pure_crystal": [{"to": "4 As", "distance_Å": 2.46, "stretching_constant_eV_per_Å2": 5.8}], "principal_stiffnesses_against_moving_that_atom_alone_eV_per_Å2": {"Mg": [7.2, 7.2, 7.2], "Al in the pure crystal": [10.1, 10.1, 10.1]}}, "HSE06": {"mean_conductivity_at_300_K_without_free_carriers_W_per_m_K": {"pure": 99.6, "1e17 per cm³": 99.4, "1e18 per cm³": 98.2, "1e19 per cm³": 88.3, "1e20 per cm³": 54.5, "1e21 per cm³": 22.3}, "defects_per_cm3_that_lower_it_by": {"a tenth": 8.6e+18, "half": 1.3e+20}, "with_1e20_defects_per_cm3": {"fall_at_300_K_percent": 45, "added_thermal_resistivity_at_300_K_m_K_per_kW": 8.3, "conductivity_at_300_K_with_part_of_the_scattering_W_per_m_K": {"the change of mass alone": 99.0, "the change of the bonds alone": 53.7}, "other_conductivities_W_per_m_K": {"at 200 K": {"pure": 173, "with_defects": 78.5}, "at 400 K": {"pure": 68.3, "with_defects": 42.3}, "at 600 K": {"pure": 40.2, "with_defects": 28.9}, "with boundaries that limit free paths to 20 nm, at 300 K": {"pure": 9.58, "with_defects": 7.71}, "with boundaries that limit free paths to 100 nm, at 300 K": {"pure": 27.6, "with_defects": 17.8}, "with boundaries that limit free paths to 1000 nm, at 300 K": {"pure": 68.2, "with_defects": 36.4}}, "below_which_half_of_the_heat_is_carried_by_relaxation_times_at_300_K": {"frequency_THz": {"pure": 2.5}, "free_path_nm": {"pure": 360}}, "mean_scattering_rates_of_phonons_at_300_K_per_ns": {"0.5 THz": {"by_the_defects": 0.0091, "by_their_mass_alone": 2e-05, "by_their_bonds_alone": 0.0091, "in_the_pure_crystal": 1.1}, "1 THz": {"by_the_defects": 0.16, "by_their_mass_alone": 0.00036, "by_their_bonds_alone": 0.16, "in_the_pure_crystal": 3.3}, "1.5 THz": {"by_the_defects": 1.1, "by_their_mass_alone": 0.0022, "by_their_bonds_alone": 1.2, "in_the_pure_crystal": 4.5}, "2 THz": {"by_the_defects": 9.8, "by_their_mass_alone": 0.0099, "by_their_bonds_alone": 11, "in_the_pure_crystal": 7.2}, "3 THz": {"by_the_defects": 57, "by_their_mass_alone": 0.11, "by_their_bonds_alone": 58, "in_the_pure_crystal": 19}, "4 THz": {"by_the_defects": 32, "by_their_mass_alone": 0.11, "by_their_bonds_alone": 33, "in_the_pure_crystal": 46}}}, "lowest_resonance": "none up to 4.5 THz, below which over 90% of the pure crystal's heat is carried", "the_guest's_neighbours": [{"to": "4 As", "distance_Å": 2.55, "stretching_constant_eV_per_Å2": 4.8}], "Al's_neighbours_in_the_pure_crystal": [{"to": "4 As", "distance_Å": 2.46, "stretching_constant_eV_per_Å2": 5.9}], "principal_stiffnesses_against_moving_that_atom_alone_eV_per_Å2": {"Mg": [7.2, 7.2, 7.2], "Al in the pure crystal": [10.2, 10.2, 10.2]}}, "PBEsol": {"mean_conductivity_at_300_K_without_free_carriers_W_per_m_K": {"pure": 70.6, "1e17 per cm³": 70.6, "1e18 per cm³": 70.0, "1e19 per cm³": 64.9, "1e20 per cm³": 44.1, "1e21 per cm³": 19.0}, "defects_per_cm3_that_lower_it_by": {"a tenth": 1.3e+19, "half": 2e+20}, "with_1e20_defects_per_cm3": {"fall_at_300_K_percent": 38, "added_thermal_resistivity_at_300_K_m_K_per_kW": 8.5, "conductivity_at_300_K_with_part_of_the_scattering_W_per_m_K": {"the change of mass alone": 70.4, "the change of the bonds alone": 43.6}, "other_conductivities_W_per_m_K": {"at 200 K": {"pure": 122, "with_defects": 64.6}, "at 400 K": {"pure": 48.3, "with_defects": 33.5}, "at 600 K": {"pure": 28.2, "with_defects": 22.1}, "with boundaries that limit free paths to 20 nm, at 300 K": {"pure": 8.2, "with_defects": 6.63}, "with boundaries that limit free paths to 100 nm, at 300 K": {"pure": 21.5, "with_defects": 14.6}, "with boundaries that limit free paths to 1000 nm, at 300 K": {"pure": 47.8, "with_defects": 28.9}}, "below_which_half_of_the_heat_is_carried_by_relaxation_times_at_300_K": {"frequency_THz": {"pure": 2.1}, "free_path_nm": {"pure": 310}}, "mean_scattering_rates_of_phonons_at_300_K_per_ns": {"0.5 THz": {"by_the_defects": 0.014, "by_their_mass_alone": 2.5e-05, "by_their_bonds_alone": 0.014, "in_the_pure_crystal": 1.4}, "1 THz": {"by_the_defects": 0.25, "by_their_mass_alone": 0.00047, "by_their_bonds_alone": 0.26, "in_the_pure_crystal": 3.4}, "1.5 THz": {"by_the_defects": 2.3, "by_their_mass_alone": 0.0031, "by_their_bonds_alone": 2.5, "in_the_pure_crystal": 5.1}, "2 THz": {"by_the_defects": 43, "by_their_mass_alone": 0.018, "by_their_bonds_alone": 48, "in_the_pure_crystal": 14}, "3 THz": {"by_the_defects": 40, "by_their_mass_alone": 0.13, "by_their_bonds_alone": 40, "in_the_pure_crystal": 35}, "4 THz": {"by_the_defects": 31, "by_their_mass_alone": 0.12, "by_their_bonds_alone": 32, "in_the_pure_crystal": 43}}}, "lowest_resonance": "none up to 4.4 THz, below which over 90% of the pure crystal's heat is carried", "the_guest's_neighbours": [{"to": "4 As", "distance_Å": 2.55, "stretching_constant_eV_per_Å2": 4.7}], "Al's_neighbours_in_the_pure_crystal": [{"to": "4 As", "distance_Å": 2.46, "stretching_constant_eV_per_Å2": 5.8}], "principal_stiffnesses_against_moving_that_atom_alone_eV_per_Å2": {"Mg": [6.9, 6.9, 6.9], "Al in the pure crystal": [9.6, 9.6, 9.6]}}}, "agreement": "At 300 K, 1e20 of these defects per cm³ lower the mean conductivity by 45% in r²SCAN, 45% in HSE06 and 38% in PBEsol. So the methods agree closely on the added resistivity, whose largest value is 1.04 times the smallest. Beside that of the Al that it replaces, the guest's mean stiffness is 28% lower in r²SCAN, 30% lower in HSE06 and 29% lower in PBEsol. In every method the change of the bonds alone scatters more than that of mass. None of them has a resonance in the range that was searched.", "structure": {"host": {"cell_in_Å": {"r²SCAN": {"a": 5.677}, "HSE06": {"a": 5.676}, "PBEsol": {"a": 5.682}}, "sites_in_r²SCAN": [["Al", "4a", 0.0, 0.0, 0.0], ["As", "4c", 0.25, 0.25, 0.25]], "starting_structure": "a measured one from the Crystallography Open Database"}, "the_guest's_place_in_r²SCAN_as_fractions_of_the_cell": [0.0, 0.0, 0.0], "nearby_atoms_in_r²SCAN_in_Å_from_the_guest_with_x_along_a_and_y_in_the_plane_of_a_and_b": [["Mg", 0.0, 0.0, 0.0], ["As", 1.47, 1.47, 1.48], ["As", -1.47, -1.47, 1.47], ["As", -1.48, 1.47, -1.47], ["As", 1.47, -1.48, -1.47], ["Al", 2.84, 2.84, 0.03], ["Al", -2.84, -2.84, 0.03], ["Al", -2.85, 0.03, -2.84], ["Al", -0.03, 2.84, -2.84], ["Al", 2.84, 0.03, 2.85], ["Al", -0.03, -2.84, 2.84], ["Al", 2.84, -2.84, -0.03], ["Al", 0.03, -2.84, -2.84], ["Al", 2.84, -0.03, -2.84], ["Al", -2.85, 2.84, -0.03], ["Al", -2.84, -0.03, 2.84], ["Al", 0.03, 2.84, 2.84]]}, "notes": {"on all the methods": ["These values are for this defect alone, spread at random, with no clusters or precipitates. The higher concentrations may be far more than the crystal can dissolve.", "A charged defect comes with free carriers or with other defects that balance its charge, and their own scattering is left out, as is any heat that carriers conduct. For a shallow dopant, the free carriers can scatter more than the dopant does.", "The charge's pull on the ions is included only within the supercell. In 16 tests in r²SCAN, carrying it on to 11 Å by Coulomb's law typically raised the added resistivity by about 10% (from −4 to +21%), so it's probably a little low here, unless other charges screen that pull. The rates at the lowest frequencies typically rose by half, and at most nearly threefold, while some others fell. In 56 more tests it moved the lowest resonance by over 10% in about a tenth, and at most by a factor of two.", "Spin–orbit coupling is left out.", "In r²SCAN, the added resistivity at 1e20 per cm³ changes by 0.74% without the finest mesh of wavevectors, by relaxation times, and by 9.3% if the second neighbours' own force constants come from the strain alone.", "The pure crystal's own force constants and scattering rates were calculated once beforehand, in 100 core-hours, which the runs below leave out.", "VASP prints its BRMIX warning once in a charged cell's first, rough run, since that starts from neutral atoms' density. That one is harmless."]}, "run_times": ["r²SCAN relaxation in VASP, 2 runs (64 to 216 atoms): 191 to 565 s each on 32 vCPUs (AMD EPYC).", "r²SCAN relaxation in VASP (64 atoms): 53 s on 16 vCPUs (AMD EPYC).", "r²SCAN force constants in VASP (64 atoms): 532 s on 16 vCPUs (AMD EPYC).", "the change in the force constants, and the supercell's stability, 4 runs: 1 to 2 s each on 4 vCPUs (Intel Xeon).", "r²SCAN force constants in VASP, 2 runs (216 atoms): 1,031 to 1,196 s each on 32 vCPUs (AMD EPYC, Intel Xeon).", "the T-matrix, and the Boltzmann equation in phono3py, 3 runs: 310 to 412 s each on 16 vCPUs (AMD EPYC, Intel Xeon).", "the scattering's phase shifts, for any resonances, 3 runs: 66 to 97 s each on 16 vCPUs (AMD EPYC, Intel Xeon).", "HSE06 relaxation in VASP (64 atoms): 217 s on 16 vCPUs (Intel Xeon).", "HSE06 force constants in VASP (64 atoms): 1,293 s on 16 vCPUs (AMD EPYC).", "PBEsol relaxation in VASP (64 atoms): 46 s on 16 vCPUs (AMD EPYC).", "PBEsol force constants in VASP (64 atoms): 209 s on 16 vCPUs (AMD EPYC)."]}